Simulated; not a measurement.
{"about": "The threshold displacement energy is the least kinetic energy that one atom of a crystal has to be given for a defect to be left behind. It decides which ions and electrons damage the crystal in plasma etching, ion implantation and electron microscopy, and it depends strongly on the direction of the kick.", "case": "Si, bonded to 4 Si, in Si (diamond structure), kicked in one direction (random direction 12, along [0.84 −0.49 −1], 15° from pointing at a bonded neighbour)", "series": ["Displacing Si, bonded to 4 Si, in Si (diamond structure), as the kick's direction (indexed in cubic axes) changes", "Displacing an atom A, bonded to 4 A, in crystals A of the diamond structure, with the kick's direction fixed (random direction 12, along [0.84 −0.49 −1], 15° from pointing at a bonded neighbour), as the crystal changes"], "method": "Born–Oppenheimer molecular dynamics in r²SCAN, in VASP (plane waves to 300 eV, the PAW files Si, one mean-value k-point, no spin, and Gaussian smearing of 0.1 eV), in a cell of 144 atoms at the lattice constants of r²SCAN. One atom of the relaxed crystal is given the kick, and our own velocity Verlet integrator moves the atoms on VASP's forces. Friction on the half of the atoms that lie farthest from the kick stands in for the rest of the crystal. A trajectory ends once every atom is back on a site of its own element, though not necessarily its first one, or once the damage has stopped changing. In this crystal the damage was watched for twice as long as in others, and wasn't relaxed, so it's read from the last, warm frame. Its thresholds may therefore be too low. In a test with a classical potential, 2 of the 18 vacancies that this rule found healed when they were relaxed, and one became a bond defect. In this crystal's own trajectories, some damage healed only after 0.6 to 1.2 ps, but all 16 of the thresholds' pairs that were followed to about 3 ps lasted. The kick is raised in strides of 20%, or more while no atom gets far, and the first stride that leaves damage is halved. Where an atom first went over 1.8 bonds and came back, at under two thirds of the threshold, the kicks 9.5% on either side are tried too.", "limits": "The nuclei are classical and start at rest, with no thermal or zero-point motion, which would blur the threshold. The electrons stay in their lowest state without spin, so excited states and doping play no part. The cell as a whole is neutral, though a vacancy and an interstitial in it can take opposite charges. Damage counts as lasting if it's still there at the end, however small the barrier to its healing, so much of it may not survive at room temperature. A stronger kick doesn't always leave more damage, and a narrow window of damage can be missed between the kicks that were tried, or below them.", "tests_of_the_method": "The cell's size, the friction and the rules for ending a trajectory were tested without DFT, on 180 thresholds in eight classical models of Si, diamond, SiC, GaN, CdTe, quartz and MgO, against longer runs in cells of about 4,000 atoms with no friction, and with the damage relaxed in both. Of the thresholds for any damage, 60% were the same and 86% within 20%, but 8% differed by over a factor of 1.5, and those for a vacancy and an interstitial did about as well. In the same models a search in steps of 9.5% found a lower window of damage in a tenth of the cases, a median 30% lower. The PAW files' errors at short range are from two free atoms' energy in r²SCAN, in VASP at 400 eV, less that with all electrons, in PySCF. Of 24 relaxed vacancy–interstitial pairs that were drawn at random (in Al2O3, AlN, GaAs, Ge, MgO, Si3N4, SiC, SiGe, SiO2), and run for 0.5 ps at about 250 K, 24 lasted. ", "lab_check": "In tetrahedral semiconductors this method passed its check against measurements. It sets r²SCAN's least threshold for a vacancy and an interstitial, over 10 to 16 directions, against one study's least threshold for each atom, as measured by irradiation with electrons: Si in Si, 10.4 against 12.9 eV (−19%, Loferski and Rappaport, Phys. Rev. 111, 432 (1958)); Ge in Ge, 9.52 against 14.5 eV (−34%, Loferski and Rappaport, Phys. Rev. 111, 432 (1958)); C in diamond, 31.1 against 35 eV (−11%, Phys. Rev. B 14, 3690 (1976)); C in SiC (3C), 18 against 21 eV (−14%, Limoge, C. R. Physique 9, 370 (2008)); As in GaAs, 10.4 against 10 eV (+4%, Barry et al., IEEE Trans. Nucl. Sci. 37, 1726 (1990)); P in InP, 10.4 against 8 eV (+30%, Massarani and Bourgoin, Phys. Rev. B 34, 2470 (1986)); Ga in GaN, 23.7 against 19 eV (+25%, IEEE Trans. Nucl. Sci. (2002)). The median error is 19%, against a pass mark of 25%. Of the 13 pairs whose measured values differ by a factor of 1.5 or more, 11 are in the right order, against a mark of 80%, and the error in their log ratios is 32% of those ratios' size, against a mark of 50%. Our rule for an empty site was changed after InP's first results had been seen. That is 7 of the 14 atoms that were planned, and the rest were left out for their cost and their little use in chips. Indium in InP wasn't among them, as its two measurements disagree (3 to 4 eV, and 6.7), but our 10.4 eV is at least 55% over both, and with 6.7 the pairs' order would just miss its mark. Our damage may be among any element and has to last only a picosecond or less, whereas a measurement is put down to one element, and sees only defects that last far longer.", "crystal_in_r²SCAN": {"name": "Si (diamond structure)", "axes_in_which_directions_are_indexed_Å": {"a": [5.44, 0.0, 0.0], "b": [0.0, 5.44, 0.0], "c": [0.0, 0.0, 5.44]}, "volume_per_atom_Å³": 20.12, "masses_Da": {"Si": 28.08}, "shortest_distance_between_the_supercell's_images_Å": 15.9, "the_struck_atom's_bonds_Å": {"Si": [2.36, 2.36, 2.36, 2.36]}, "the_struck_atom's_Bader_charge": 0.0, "mean_Bader_charges": {"Si": 0.0}}, "direction": {"name": "random direction 12, along [0.84 −0.49 −1], 15° from pointing at a bonded neighbour", "unit_vector": [0.604, -0.351, -0.715], "atoms_near_its_line": [{"element": "Si", "ahead_Å": 2.27, "aside_Å": 0.62}, {"element": "Si", "ahead_Å": 3.59, "aside_Å": 1.38}]}, "threshold_displacement_energy_in_r²SCAN": {"for_any_lasting_damage": {"eV": 13.7, "between_eV": [13.1, 14.3]}, "for_a_vacancy_and_an_interstitial": {"eV": 13.7, "between_eV": [13.1, 14.3]}, "about": "Each is the middle of the two kicks that it lies between. The second needs an empty site: one that is left over when as many sites as possible are each given an atom of their own, within 0.8 of their shortest bond, or 0.65 for an atom of another element that has a nearer site. Since this crystal's frames are warm, the atom that started on a site also fills it from within a whole bond, if it's on no other site. The second is usually sought up to three times the first, or 153 eV. The first also counts switched bonds and swapped atoms. Either counts damage among any of the crystal's elements, and not only the struck one."}, "kicks_tried_in_r²SCAN": [{"kick_eV": 6.91, "outcome": "no damage: the crystal healed", "farthest_move_of_the_struck_atom_Å": 0.81, "most_kinetic_energy_of_another_atom_eV": 3.7, "fs": 160, "steps": 50, "drift_in_energy_as_percent_of_the_kick": -0.4}, {"kick_eV": 8.29, "outcome": "no damage: the crystal healed", "farthest_move_of_the_struck_atom_Å": 0.88, "most_kinetic_energy_of_another_atom_eV": 4.5, "fs": 174, "steps": 56, "drift_in_energy_as_percent_of_the_kick": -0.5}, {"kick_eV": 9.95, "outcome": "no damage: the crystal healed", "farthest_move_of_the_struck_atom_Å": 0.97, "most_kinetic_energy_of_another_atom_eV": 5.5, "fs": 218, "steps": 68, "drift_in_energy_as_percent_of_the_kick": -0.7}, {"kick_eV": 11.9, "outcome": "no damage: the crystal healed", "farthest_move_of_the_struck_atom_Å": 1.15, "most_kinetic_energy_of_another_atom_eV": 6.8, "fs": 314, "steps": 90, "drift_in_energy_as_percent_of_the_kick": -0.8}, {"kick_eV": 13.1, "outcome": "no damage: the crystal healed", "farthest_move_of_the_struck_atom_Å": 1.32, "most_kinetic_energy_of_another_atom_eV": 7.5, "fs": 251, "steps": 83, "drift_in_energy_as_percent_of_the_kick": -0.7}, {"kick_eV": 14.3, "outcome": "damage (empty sites: 1 Si; atoms between sites or sharing one: 1 Si)", "farthest_move_of_the_struck_atom_Å": 1.57, "most_kinetic_energy_of_another_atom_eV": 8.3, "fs": 513, "steps": 128, "drift_in_energy_as_percent_of_the_kick": -0.4}], "course_of_the_weakest_damaging_kick_in_r²SCAN": {"kick_eV": 14.3, "columns": ["fs", "the struck atom's distance from its site, Å", "its kinetic energy, eV", "the cell's potential energy, eV"], "rows": [[3.43, 0.34, 13.28, 1.0], [5.83, 0.56, 10.95, 3.2], [8.54, 0.77, 6.89, 6.49], [12.2, 0.96, 2.57, 7.4], [17.53, 1.08, 1.68, 4.1], [25.08, 1.17, 1.54, 4.7], [36.8, 1.29, 0.92, 7.27], [56.94, 1.47, 0.2, 10.71], [84.88, 1.56, 0.04, 11.94]], "highest_potential_energy": {"eV": 12.02, "as_percent_of_the_kick": 84, "fs": 89.9, "the_struck_atom's_distance_from_its_site_Å": 1.53}, "most_kinetic_energy_of_another_atom": {"element": "Si", "eV": 8.31, "fs": 19.0}, "closest_approaches_Å": {"Si–Si": 1.66}, "error_of_the_PAW_files_for_two_free_atoms_that_close_as_percent_of_the_kick": {"Si–Si": -0.5}}, "what_it_leaves_in_r²SCAN": {"kick_eV": 14.3, "the_struck_atom_ends": "on its own site, 0.5 Å from its start", "empty_sites": [{"element": "Si", "from_the_struck_atom's_site_Å": 2.36}], "atoms_out_of_place": 1, "those_atoms": [{"atom": "another Si (number 3)", "moved_Å": 4.85, "nearest_site": "Si", "from_that_site_Å": 2.22, "from_the_nearest_empty_site_or_its_periodic_image_Å": 4.85, "neighbours_Å": [["Si", 2.43], ["Si", 2.45], ["Si", 2.47], ["Si", 2.56], ["Si", 2.63], ["Si", 2.72], ["Si", 2.76]]}], "atoms_that_took_a_like_atom's_site": 0}, "energies_by_method": {"about": "Single points in VASP, without spin, on the r²SCAN structures from the kick of 14.3 eV, each less the perfect cell's energy in the same method. They show how far the methods agree on the energies behind the threshold, and aren't thresholds themselves.", "potential_energy_of_its_highest_frame": {"r²SCAN": {"eV": 12.02}, "PBEsol": {"eV": 10.18, "percent_over_r²SCAN": -15.3}, "RPBE": {"eV": 10.85, "percent_over_r²SCAN": -9.8}, "HSE06": {"eV": 12.46, "percent_over_r²SCAN": 3.6}, "with_other_settings": {"r²SCAN on four k-points": {"eV": 11.97, "percent_over_r²SCAN": -0.4}, "r²SCAN at 500 eV, with the PAW files Si_GW": {"eV": 11.94, "percent_over_r²SCAN": -0.7}}, "the_methods_agree_on_its_sign": true}}, "projectiles_from_r²SCAN's_threshold_for_any_damage": {"about": "The least energy with which each could hand a free atom of this element 13.7 eV, in one head-on collision. These aren't a real ion's thresholds: it loses energy on its way in and pushes on several atoms at once, but in a compound can hand on more by way of another element's atom.", "ions_eV": {"H": 102.0, "He": 31.4, "B": 17.1, "F": 14.2, "Ar": 14.1, "As": 17.3, "Xe": 23.6}, "electron_keV": 153.0}, "further_tests": ["When the r²SCAN trajectory of the kick of 14.3 eV was followed further, the crystal still had a vacancy after 3.6 ps."], "structures": {"about": "Lengths are in Å, positions are Cartesian, and atoms are counted from 0.", "primitive_cell": {"symbols": ["Si", "Si"], "cell": [[0.0, 2.72, 2.72], [2.72, 0.0, 2.72], [2.72, 2.72, 0.0]], "positions": [[4.0801, 4.0801, 4.0801], [0.0, 0.0, 0.0]]}, "struck_atom_of_the_primitive_cell": 0, "supercell_in_primitive_vectors": [[-5, 2, 2], [-2, 5, -1], [-1, -2, -2]], "struck_atom_of_the_supercell": {"number": 0, "starts_at": [12.24, -17.68, -4.08]}, "supercell_after_the_kick_of_14.3_eV": {"symbols": ["Si", "Si", "Si", "Si", "Si", "Si", "Si", "Si", "Si", "Si", "Si", "Si", "Si", "Si", "Si", "Si", "Si", "Si", "Si", "Si", "Si", "Si", "Si", "Si", "Si", "Si", "Si", "Si", "Si", "Si", "Si", "Si", "Si", "Si", "Si", "Si", "Si", "Si", "Si", "Si", "Si", "Si", "Si", "Si", "Si", "Si", "Si", "Si", "Si", "Si", "Si", "Si", "Si", "Si", "Si", "Si", "Si", "Si", "Si", "Si", "Si", "Si", "Si", "Si", "Si", "Si", "Si", "Si", "Si", "Si", "Si", "Si", "Si", "Si", "Si", "Si", "Si", "Si", "Si", "Si", "Si", "Si", "Si", "Si", "Si", "Si", "Si", "Si", "Si", "Si", "Si", "Si", "Si", "Si", "Si", "Si", "Si", "Si", "Si", "Si", "Si", "Si", "Si", "Si", "Si", "Si", "Si", "Si", "Si", "Si", "Si", "Si", "Si", "Si", "Si", "Si", "Si", "Si", "Si", "Si", "Si", "Si", "Si", "Si", "Si", "Si", "Si", "Si", "Si", "Si", "Si", "Si", "Si", "Si", "Si", "Si", "Si", "Si", "Si", "Si", "Si", "Si", "Si", "Si"], "cell": [[10.8802, -8.1601, -8.1601], [10.8802, -8.1601, 8.1601], [-10.8802, -8.1601, -8.1601]], "positions": [[12.71, -17.74, -4.22], [8.24, -21.74, -8.17], [17.78, -14.95, -1.39], [16.46, -21.78, -8.23], [6.71, -12.13, -9.65], [2.64, -16.4, -13.58], [9.44, -12.26, -6.84], [5.5, -16.32, -10.9], [9.61, -14.99, -4.12], [5.45, -19.04, -8.17], [12.17, -12.25, -4.03], [8.19, -16.37, -8.11], [12.19, -14.89, -1.31], [8.19, -19.11, -5.49], [14.97, -12.24, -1.34], [11.07, -16.39, -5.37], [17.73, -9.52, -1.37], [13.53, -13.67, -5.35], [17.7, -12.29, 1.33], [13.57, -16.25, -2.64], [20.48, -9.53, 1.45], [16.38, -13.55, -2.71], [4.02, -9.39, -9.44], [0.16, -13.59, -13.66], [6.82, -9.49, -6.8], [2.72, -13.74, -10.84], [9.55, -6.78, -6.77], [5.26, -10.83, -10.92], [6.82, -12.24, -4.08], [2.72, -16.34, -8.16], [9.47, -9.51, -4.05], [5.46, -13.59, -8.23], [12.25, -6.89, -4.05], [8.11, -10.86, -8.2], [9.45, -12.2, -1.37], [5.44, -16.3, -5.47], [12.25, -9.51, -1.4], [8.2, -13.66, -5.41], [15.0, -6.87, -1.36], [10.8, -10.88, -5.46], [12.24, -12.22, 1.36], [8.27, -16.48, -2.83], [14.95, -9.54, 1.38], [10.8, -13.58, -2.71], [17.71, -6.77, 1.33], [13.64, -10.87, -2.73], [17.67, -9.58, 3.98], [13.62, -13.59, 0.02], [1.34, -9.57, -6.78], [-2.72, -13.6, -10.88], [4.12, -6.81, -6.81], [0.26, -10.89, -11.05], [4.09, -9.49, -4.09], [-0.06, -13.63, -8.15], [6.78, -6.82, -4.06], [2.74, -10.91, -8.14], [9.62, -4.07, -4.11], [5.5, -8.12, -8.2], [6.62, -9.57, -1.21], [2.72, -13.58, -5.44], [9.45, -6.86, -1.36], [5.43, -10.88, -5.46], [12.26, -4.15, -1.33], [8.16, -8.14, -5.41], [6.77, -12.14, 1.45], [2.65, -16.3, -2.69], [9.5, -9.51, 1.36], [5.48, -13.63, -2.79], [12.25, -6.82, 1.36], [8.03, -10.8, -2.65], [14.99, -4.13, 1.35], [10.83, -8.19, -2.71], [12.22, -9.53, 4.07], [8.21, -13.57, 0.05], [14.92, -6.83, 4.09], [10.89, -10.87, -0.03], [17.84, -6.89, 6.67], [13.6, -10.9, 2.74], [-1.37, -6.85, -6.77], [-5.43, -10.89, -10.9], [1.37, -6.8, -4.11], [-2.66, -10.9, -8.24], [4.07, -4.11, -4.06], [0.03, -8.16, -8.17], [1.36, -9.42, -1.33], [-2.78, -13.66, -5.38], [4.1, -6.82, -1.32], [-0.05, -10.89, -5.44], [6.8, -4.08, -1.37], [2.71, -8.18, -5.47], [9.67, -1.44, -1.47], [5.44, -5.44, -5.43], [3.45, -9.81, 1.68], [0.03, -13.57, -2.72], [6.67, -6.88, 1.38], [2.7, -10.8, -2.72], [9.44, -4.13, 1.4], [5.43, -8.19, -2.68], [6.61, -9.52, 3.99], [2.74, -13.59, -0.01], [9.54, -6.79, 4.09], [5.21, -10.86, 0.17], [12.25, -4.04, 4.08], [8.07, -8.2, 0.01], [12.22, -6.75, 6.82], [8.16, -10.81, 2.77], [14.94, -4.04, 6.77], [10.88, -8.15, 2.72], [-1.34, -4.06, -4.11], [-5.5, -8.21, -8.12], [-1.45, -6.75, -1.38], [-5.38, -10.9, -5.47], [1.35, -4.09, -1.4], [-2.82, -8.1, -5.43], [4.06, -1.37, -1.41], [0.0, -5.44, -5.46], [1.31, -6.81, 1.36], [-2.63, -10.83, -2.7], [4.01, -4.13, 1.45], [-0.04, -8.07, -2.72], [6.84, -1.37, 1.3], [2.74, -5.5, -2.7], [4.08, -6.8, 4.13], [0.14, -10.82, 0.11], [6.87, -4.04, 4.12], [2.7, -8.19, 0.09], [9.52, -1.29, 4.06], [5.4, -5.4, 0.01], [9.67, -3.96, 6.88], [5.13, -8.29, 2.63], [12.56, -3.93, 9.67], [8.13, -8.2, 5.35], [-1.37, -1.35, -1.37], [-5.61, -5.27, -5.38], [1.3, -1.35, 1.32], [-2.75, -5.39, -2.79], [4.06, 1.3, 1.43], [0.0, -2.71, -2.72], [4.13, -1.35, 4.01], [-0.06, -5.43, -0.05], [6.72, 1.49, 4.03], [2.7, -2.73, 0.0], [3.62, 4.13, 3.97], [-0.05, 0.04, 0.0]]}}, "run_times": ["r²SCAN relaxation of the crystal's own cell in VASP (2 atoms): 25 s on 16 vCPUs (AMD EPYC).", "r²SCAN relaxation in VASP (144 atoms): 186 s on 32 vCPUs (AMD EPYC).", "a leg of a r²SCAN trajectory in VASP, 7 runs (144 atoms): 599 to 3,652 s each on 32 vCPUs (AMD EPYC, Intel Xeon).", "single points in VASP (r²SCAN, PBEsol, RPBE), 2 runs (144 atoms): 100 to 143 s each on 32 vCPUs (Intel Xeon).", "single point in VASP (r²SCAN), 4 runs (144 atoms): 182 to 189 s each on 32 vCPUs (AMD EPYC, Intel Xeon).", "single points in VASP (r²SCAN, HSE06), 2 runs (144 atoms): 1,092 to 1,165 s each on 32 vCPUs (AMD EPYC).", "r²SCAN single point in VASP, with Bader's charges by critic2 (144 atoms): 74 s on 32 vCPUs (AMD EPYC)."]}